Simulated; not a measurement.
{"formula": "Ge3N4", "space_group": "P6_3/m", "property": "relaxed structure and ground state", "method": {"name": "B3LYP", "program": "dft", "in_general": "The crystal is relaxed with density functional theory in a plane-wave PAW code, using B3LYP, a hybrid functional that was fitted to molecules, with a fifth of exact exchange, with spin. DFT starts from a learned potential's guess (PET-MAD or PET-OMat) where that lies near the starting structure, and from the starting structure too where the guess goes far. A few collinear magnetic orders are tried wherever a moment survives, and the relaxation keeps the starting symmetry unless such an order lowers it. All this is at 0 K, for perfectly ordered crystals, without zero-point energy, spin–orbit coupling, a Hubbard U or long-range dispersion forces. Here r²SCAN relaxes each crystal first and searches its magnetic orders. B3LYP then relaxes it again on a coarser k-mesh, and its energy is corrected to the usual mesh by the change that r²SCAN shows between the two. In HSE06, where we tested it, that leaves an error of about 2 meV per atom in an insulator, and up to 20 in a metal. Where both functionals give a crystal no moments and a gap of over 0.15 eV, and r²SCAN shows that the coarser mesh displaces its structure, that is corrected in the same way."}, "structure": {"cell": {"a": 8.097, "c": 3.104}, "sites": [["Ge", "6h", 0.1731, 0.4058, 0.25], ["N", "2c", "1/3", "2/3", 0.25], ["N", "6h", 0.3305, 0.3006, 0.25]], "relaxed_in": "B3LYP", "starting_structure": "a calculated one from the Materials Project", "before_relaxation": {"space_group": "P6_3/m", "cell": {"a": 8.051, "c": 3.084}, "sites": [["Ge", "6h", 0.1709, 0.4063, 0.25], ["N", "2c", "1/3", "2/3", 0.25], ["N", "6h", 0.3304, 0.3031, 0.25]]}}, "values": {"volume_Å3_per_atom": 12.59, "density_g_per_cm3": 5.16, "formation_energy_eV_per_atom": 0.029, "band_gap_eV": 3.76, "least_direct_gap_eV": 3.76, "magnetic_order": "none"}, "notes_on_the_results": {"notes": ["Relaxed Ge₃N₄: space group P6_3/m, 14 atoms in the primitive cell, 12.59 Å³ per atom, 5.16 g/cm³", "Neighbours: Ge has 4 N at 1.85 Å [GeN₄ tetrahedron, angles 106 to 114°]. N1 has 3 Ge at 1.85 Å. N2 has 3 Ge at 1.85 Å. The shortest Ge–Ge distance is 3.10 Å.", "Formation energy: 0.029 eV per atom, from Ge (space group Fd-3m) and N₂ molecules.", "Magnetism: no moments.", "r²SCAN had relaxed the crystal to 12.33 Å³ per atom.", "Band gap (B3LYP): 3.76 eV, direct, at Γ. On this structure r²SCAN's gap is 2.42 eV, and direct."]}, "run_times": {"this_calculation": ["r²SCAN single point, 4 runs (14 atoms): from 4 s (54 k-points) to 11 s (300 k-points) on 4 vCPUs (AMD EPYC), summing to 30 s.", "r²SCAN relaxation (14 atoms, 72 k-points, 4 steps): 9 s on 4 vCPUs (AMD EPYC).", "B3LYP relaxation (14 atoms, 54 k-points, 5 steps): 60 s on 16 vCPUs (Intel Xeon).", "r²SCAN single point with band energies, 2 runs (14 atoms, 72 k-points): 4 s (bands at 3 k-points) and 8 s (bands at 67 k-points) on 4 vCPUs (AMD EPYC).", "B3LYP single point (14 atoms, 72 k-points): 20 s on 16 vCPUs (Intel Xeon).", "Together these used 25 vCPU-minutes."]}}